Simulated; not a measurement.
{"material": "amorphous ZrSiO₄", "defect": "electrons trapped by the film itself, singly and as a closed-shell pair", "method": "These results are calculated by density functional theory, in the hybrid HSE06 unless a key names another functional. The film is modelled by 6 periodic cells, with no surface, which were chosen from 8 for a low energy, a wide gap and few dangling bonds. First the learned potential PET-MAD-S 1.6 quenched them from the melt at about 70 K/ps, with springs to keep hot anions from pairing. r²SCAN then aged each by keeping whichever of over 100 local disturbances lowered it, and r²SCAN+rVV10 relaxed it to zero stress. Plain r²SCAN then relaxed its atoms once more. Each site is one cell, with the deepest trap that was found in it at each charge. A pair can lie elsewhere than a single carrier, or switch several bonds, so U needn't be one trap's. Our plane-wave PAW DFT code relaxed each charge at fixed volume and spin, first in r²SCAN (500 eV) from distorted starts and from the neighbouring charges' structures, and then in HSE06 (450 eV) from the best of those, at Γ. Spin–orbit coupling and zero-point motion are left out. Charged cells have Kumagai and Oba's correction, and vertical levels that of Gake et al., both in our own code, with the film's dielectric constants from perturbation theory in r²SCAN, at Γ in one to three of its cells.", "known_error": "In our tests, mostly on vacancies, H and main-group guests in oxides and nitrides, a site's thermodynamic level in HSE06 moved by 0.05 eV in VASP at the same structures (root mean square), by 0.2 in a cell four times as large, and by 0.2 with 60% more starts, which moved a mean of six sites by 0.1. Most hardly moved, and a few by 1 eV or more. Those starts moved HSE06's vertical levels by 0.4 eV, and formation energies in both HSE06 and r²SCAN by 0.2, apart from two sites in Si₃N₄. Where we compared them, HSE06's gaps of such cells lay from about 1.5 eV under measured ones (SiO₂ and AlN) to about 1 over (Nb₂O₅), so whether a level near an edge is in a real film's gap isn't settled.", "check_against_measurements": "In HSE06, eleven vertical levels in amorphous oxides were 0.9 eV from measured absorption, photoemission and detrapping energies (root mean square), which misses our bar of 0.6, though an absorption also has the attraction that these leave out. The error in a change was 1.2 eV, against 2.1 for predicting none. HSE06's thermodynamic levels in two silicate glasses failed against redox potentials in melts: under 80% of pairs were in order, and changes were worse than predicting none. A melt compensates each charge and these cells don't, and the errors follow the defect's charge, by about 1 eV for each unit.", "definitions": "A level is the Fermi level at which two relaxed charges are equal in energy, whatever barrier lies between them. A vertical level keeps the atoms of its first charge, and has no attraction between electron and hole. Each method's edges are its own highest filled and lowest empty levels of the same cell with nothing added. They can be tail states, and they and the film's own traps can lie on the miscoordinated atoms that a fast quench leaves. U is the level at which a charge gains an electron less that at which it loses one. A carrier counts as spread if under about half of it lies in a sphere of 15 atoms' volume. So small a cell can't hold a shallow, hydrogen-like state. A state with no unpaired electron is spin-restricted. Each method has its own state of each charge, which is the lowest that it found, except that one with a spread carrier has to be 0.7 eV lower to count. Charges that weren't tried can be lower, as the film itself can trap further carriers. A bond is any contact within 0.45 Å of the covalent radii's sum that no third atom bridges at over 80°. An atom's spin or share is that in its Voronoi cell.", "charges_tried": ["0", "−1", "−2"], "site": "2 of 6", "the_host_cells_atoms_by_number_of_bonds_in_r2scan": {"O": {"2": 32, "3": 39, "4": 1}, "Si": {"4": 18}, "Zr": {"5": 3, "6": 7, "7": 8}}, "structure_before_relaxing_made_from_the_r2scan_host": {"lattice_angstrom": [[11.028, 0.114, 0.381], [0.112, 11.26, 0.017], [0.367, 0.01, 11.612]], "positions_angstrom": {"O1": [5.9, 6.84, 2.68], "O2": [11.51, 11.15, 10.94], "O3": [-0.08, 6.08, 7.48], "O4": [7.45, 10.49, 5.19], "O5": [1.99, 9.55, 8.91], "O6": [4.42, 2.88, 4.65], "O7": [8.17, 1.47, 6.29], "O8": [6.18, 8.03, 11.2], "O9": [11.1, 9.07, 1.96], "O10": [3.85, 5.33, 5.72], "O11": [1.14, 10.84, 6.61], "O12": [5.14, 4.31, 2.47], "O13": [6.89, -0.25, 10.3], "O14": [5.23, 5.64, 10.82], "O15": [6.33, 10.91, 7.71], "O16": [4.76, 4.67, 8.41], "O17": [9.39, 10.22, 3.48], "O18": [1.28, 6.15, 5.4], "O19": [2.7, 10.31, 11.41], "O20": [9.18, 3.65, 7.45], "O21": [5.06, 1.32, 9.52], "O22": [7.92, 8.37, 1.56], "O23": [2.5, 5.04, 3.43], "O24": [4.96, 10.0, 1.11], "O25": [2.21, 4.19, 0.99], "O26": [0.69, 2.37, -0.25], "O27": [0.73, 9.95, 4.07], "O28": [0.64, 6.53, 1.48], "O29": [8.57, 1.56, 2.5], "O30": [10.12, 5.06, 4.32], "O31": [0.73, 7.97, 10.87], "O32": [3.21, 3.15, 10.12], "O33": [4.71, 0.4, 5.49], "O34": [3.58, 7.67, 10.35], "O35": [8.69, 6.06, 6.06], "O36": [5.48, 9.4, 3.85], "O37": [2.67, 9.38, 2.21], "O38": [9.8, 10.63, 6.08], "O39": [6.49, 1.42, 3.72], "O40": [2.38, 7.22, 7.5], "O41": [5.49, 8.11, 7.44], "O42": [6.31, 1.74, 0.93], "O43": [1.35, 2.84, 3.07], "O44": [0.28, 8.41, 6.22], "O45": [6.96, 8.01, 5.37], "O46": [8.93, 7.3, 3.62], "O47": [3.3, 7.43, 4.28], "O48": [8.22, 8.9, 7.86], "O49": [6.65, 3.68, 10.05], "O50": [3.56, 2.24, 7.54], "O51": [9.72, -0.35, 8.96], "O52": [9.34, 9.4, 11.16], "O53": [7.37, 5.11, 3.98], "O54": [0.77, 3.35, 5.64], "O55": [2.47, 0.75, 9.19], "O56": [6.58, 3.38, 6.86], "O57": [9.16, 0.73, 11.39], "O58": [6.99, 6.0, 8.78], "O59": [2.14, 1.23, 4.93], "O60": [10.07, 3.92, 1.77], "O61": [9.07, 3.21, 11.47], "O62": [11.26, 11.65, 2.22], "O63": [9.76, 5.94, 11.79], "O64": [7.19, 10.71, 2.08], "O65": [4.05, 1.13, 2.92], "O66": [3.71, 9.79, 6.68], "O67": [3.67, 7.16, 1.07], "O68": [7.88, 1.68, 8.68], "O69": [7.44, 4.88, 1.45], "O70": [4.62, 10.0, 9.46], "O71": [3.1, 1.89, 0.81], "O72": [10.48, 1.61, 4.68], "Si73": [2.78, 5.98, 4.74], "Si74": [9.98, 10.76, 10.54], "Si75": [8.7, 5.94, 4.43], "Si76": [4.84, 7.13, 11.24], "Si77": [7.92, 2.66, 7.37], "Si78": [7.03, 1.06, 2.18], "Si79": [4.93, 1.39, 4.27], "Si80": [2.52, 2.94, 11.58], "Si81": [6.42, 5.31, 2.64], "Si82": [0.9, 2.18, 4.51], "Si83": [8.86, 4.54, 0.78], "Si84": [5.93, 5.01, 9.49], "Si85": [1.97, 10.68, 10.0], "Si86": [0.98, 7.07, 6.77], "Si87": [5.77, 11.04, 9.24], "Si88": [3.6, 1.94, 9.15], "Si89": [0.27, 9.91, 5.64], "Si90": [10.96, 10.26, 3.03], "Zr91": [4.66, 3.81, 6.65], "Zr92": [7.49, 2.06, 10.69], "Zr93": [2.79, 0.36, 6.58], "Zr94": [4.33, 8.17, 2.81], "Zr95": [1.81, 8.16, 0.52], "Zr96": [3.41, 11.06, 1.43], "Zr97": [10.44, 4.83, 6.52], "Zr98": [10.13, 1.74, 1.04], "Zr99": [8.72, 0.71, 4.54], "Zr100": [6.85, 9.54, 0.31], "Zr101": [3.47, 3.27, 2.59], "Zr102": [7.64, 8.94, 3.62], "Zr103": [0.59, 4.82, 2.38], "Zr104": [3.64, 8.48, 8.39], "Zr105": [9.83, 7.77, 0.8], "Zr106": [5.68, 9.64, 5.95], "Zr107": [8.45, 10.87, 7.6], "Zr108": [7.38, 7.28, 7.28]}}, "gap_in_hse06_ev": 5.5, "gap_in_r2scan_ev": 4.24, "levels": [{"charges": "0/−1", "above_valence_edge_in_hse06_ev": 4.95, "below_conduction_edge_in_hse06_ev": 0.54, "above_valence_edge_in_r2scan_ev": 4.07}, {"charges": "−1/−2", "above_valence_edge_in_hse06_ev": 4.96, "below_conduction_edge_in_hse06_ev": 0.53, "above_valence_edge_in_r2scan_ev": 4.22}, {"charges": "0/−2", "above_valence_edge_in_hse06_ev": 4.96, "below_conduction_edge_in_hse06_ev": 0.54, "above_valence_edge_in_r2scan_ev": 4.15}], "vertical_levels": [{"from_charge": "−1", "to_charge": "0", "above_valence_edge_in_hse06_ev": 3.65, "below_conduction_edge_in_hse06_ev": 1.85}, {"from_charge": "−1", "to_charge": "−2", "above_valence_edge_in_hse06_ev": 6.04, "below_conduction_edge_in_hse06_ev": -0.54, "notes_on_hse06": ["Here it lies within the conduction band."]}, {"from_charge": "−2", "to_charge": "−1", "above_valence_edge_in_hse06_ev": 3.97, "below_conduction_edge_in_hse06_ev": 1.52}], "u_by_charge_in_hse06_ev": {"−1": 0.01}, "states_in_hse06": [{"charge": "0", "unpaired_electrons": 0, "lowest_of_the_charges_tried_at_fermi_levels": "below 4.95 eV", "unpaired_electrons_tried_in_either_method": [0], "starts": {"HSE06": 1, "r²SCAN": 2}, "largest_force_ev_per_angstrom": 0.027}, {"charge": "−1", "unpaired_electrons": 1, "carriers": "bound", "lowest_of_the_charges_tried_at_fermi_levels": "above 4.95 eV and below 4.96 eV", "correction_included_in_hse06_ev": 0.14, "atoms_with_most_spin": [{"atom": "Zr102", "spin": 0.27, "bonds": "O at 2.10, O at 2.12, O at 2.16, O at 2.24, O at 2.25, O at 2.37, O at 2.39, O at 2.64 Å"}, {"atom": "Zr100", "spin": 0.2, "bonds": "O at 1.98, O at 2.02, O at 2.12, O at 2.13, O at 2.26, O at 2.30 Å"}, {"atom": "Zr94", "spin": 0.15, "bonds": "O at 1.98, O at 1.98, O at 2.09, O at 2.13, O at 2.16, O at 2.39 Å"}], "other_minima": [{"uncorrected_energy_over_this_in_hse06_ev": 0.14, "unpaired_electrons": 1}, {"uncorrected_energy_over_this_in_hse06_ev": 0.48, "unpaired_electrons": 1}, {"uncorrected_energy_over_this_in_hse06_ev": 1.36, "unpaired_electrons": 1}], "unpaired_electrons_tried_in_either_method": [1], "starts": {"HSE06": 6, "r²SCAN": 11}, "largest_force_ev_per_angstrom": 0.029, "relaxed_positions_of_atoms_that_moved_over_0.15_angstrom": {"O22": [8.09, 8.37, 1.54], "O47": [3.44, 7.4, 4.14], "Zr94": [4.46, 8.29, 2.69], "Zr102": [7.52, 8.88, 3.52]}}, {"charge": "−2", "unpaired_electrons": 0, "carriers": "bound", "lowest_of_the_charges_tried_at_fermi_levels": "above 4.96 eV", "correction_included_in_hse06_ev": 0.55, "trapped_pairs": [{"what": "a pair of electrons", "mainly_on": [{"atom": "Zr102", "share": 0.22, "bonds": "O at 2.07, O at 2.15, O at 2.20, O at 2.20, O at 2.34, O at 2.36, O at 2.39, O at 2.75 Å"}, {"atom": "Zr94", "share": 0.21, "bonds": "O at 2.06, O at 2.10, O at 2.15, O at 2.25, O at 2.25, O at 2.32, O at 2.40 Å"}, {"atom": "Zr100", "share": 0.2, "bonds": "O at 2.03, O at 2.04, O at 2.07, O at 2.10, O at 2.34, O at 2.40 Å"}]}], "unpaired_electrons_tried_in_either_method": [0], "starts": {"HSE06": 1, "r²SCAN": 16}, "largest_force_ev_per_angstrom": 0.023, "relaxed_positions_of_atoms_that_moved_over_0.15_angstrom": {"O1": [6.12, 6.91, 2.78], "O3": [0.13, 6.0, 7.38], "O4": [7.42, 10.6, 5.44], "O5": [2.12, 9.62, 9.03], "O7": [8.34, 1.54, 6.3], "O8": [5.91, 7.98, 11.79], "O9": [11.03, 8.93, 1.96], "O10": [4.04, 5.45, 5.56], "O11": [1.21, 10.72, 6.51], "O13": [6.82, -0.05, 10.42], "O18": [1.53, 6.29, 5.29], "O19": [2.9, 11.15, 11.18], "O21": [4.86, 1.28, 9.43], "O22": [8.1, 8.35, 1.48], "O24": [4.97, 10.31, 1.14], "O28": [0.5, 6.42, 1.49], "O37": [2.67, 9.36, 1.78], "O47": [3.5, 7.48, 3.9], "O50": [3.55, 2.41, 7.43], "O55": [2.29, 0.89, 8.82], "O62": [11.18, 11.53, 2.17], "O66": [3.79, 9.89, 6.86], "O67": [3.52, 6.82, 1.15], "O70": [4.83, 9.84, 9.63], "O71": [3.24, 2.11, 0.84], "Si73": [2.99, 6.14, 4.54], "Si76": [4.73, 6.97, 11.37], "Si85": [1.97, 10.91, 9.91], "Si86": [1.13, 7.06, 6.68], "Si88": [3.49, 2.03, 9.01], "Si90": [10.86, 10.14, 3.0], "Zr91": [4.73, 3.91, 6.56], "Zr94": [4.61, 8.37, 2.35], "Zr95": [1.75, 7.86, 0.68], "Zr96": [3.35, 11.22, 1.36], "Zr100": [6.82, 9.55, 0.46], "Zr102": [7.41, 8.76, 3.39], "Zr105": [9.83, 7.73, 0.64]}}]}